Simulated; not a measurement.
{"formula": "BN", "space_group": "F-43m", "property": "orbital make-up of the electronic states", "method": {"name": "r²SCAN, with Löwdin's projections of the states", "program": "our DFT code", "known_error": "In our tests on 61 crystals, our DFT code and VASP agreed within 0.05 eV on a centre and 1 point on a share nine times in ten, but another choice of orbitals often changes a share by 10 to 60% of itself, and typically moves a centre by 0.1 eV, or by 0.3 for an early metal's d and 0.7 for a metal's p."}, "notes": ["Our DFT code projects the states on free atoms' orbitals, made orthogonal by Löwdin's method, and our own script averages over energy, so counts and shares are approximate.", "A shell's centre is the mean energy of the middle 80% of its filled states, over all its element's atoms, and its marks are the means around their 10% and 90% points. Its count includes its share of the bonds, so a formally empty shell has one too.", "What a shell has below the lowest energy that is counted, as in the 2s bands of N, O and F, is left out, so its count can be short.", "Energies are from the valence-band top, and states are counted down to −12 eV. A shell may have gaps between its marks, so its centre is a mean and needn't be a level. Weight in a distant band can pull a mark far out, and the centre too.", "The shares of the highest filled and the lowest empty state are means over any states that are degenerate with them. Those within 0.3 eV can differ, since a flatter band nearby can outweigh that state.", "The remaining notes are on the crystal's structure and ground state.", "The measured crystal that matches it was made under high pressure, and may be only metastable at normal pressure.", "A real form can lie above another if it is made at high pressure or temperature. DFT can also misrank two forms, as r²SCAN puts rutile above anatase, and hcp Co above bcc.", "The gap in r²SCAN is typically 20 to 30% too narrow, by our tests."], "caution": "Some of these results are doubtful; see the notes after them.", "values": {"filled_shells": {"B 2p": {"electrons_per_atom": 1.3, "centre_eV": -5.07, "lower_mark_eV": -9.0, "upper_mark_eV": -2.1}, "N 2p": {"electrons_per_atom": 4.1, "centre_eV": -4.96, "lower_mark_eV": -9.0, "upper_mark_eV": -1.7}}, "shares_within_0.3_eV_of_the_valence_band_top_percent": {"N 2p": 88, "B 2p": 11, "the rest": 1}, "shares_within_0.3_eV_of_the_conduction_band_bottom_percent": {"B 2p": 58, "N 2p": 1, "the rest": 41}, "shares_of_the_highest_filled_state_percent": {"N 2p": 90, "B 2p": 9, "the rest": 1}, "shares_of_the_lowest_empty_state_percent": {"B 2p": 59, "the rest": 41}}, "structure": {"cell": {"a": 3.61}, "sites": [["B", "4a", 0, 0, 0], ["N", "4c", 0.25, 0.25, 0.25]], "relaxed_in": "r²SCAN", "starting_structure": "a measured one from the Crystallography Open Database"}, "ground_state": {"method": "r²SCAN", "program": "our DFT code", "energy_above_hull_meV_per_atom": 59, "magnetic_order": "none"}, "notes_on_the_results": {"notes": ["The rest of the states lies in shells that aren't named, such as most elements' outer s, or in no orbital, as between the atoms. At the conduction-band bottom it is so large that the named shells are a poor description.", "The remaining notes are on the crystal's structure and ground state.", "The crystal lies 59 meV per atom above another structure of this formula, a measured one (COD 9008997) in space group P6_3/mmc, whose strongest bonds, judged by their lengths, form layers."]}, "run_times": {"this_property": ["Our DFT code, r²SCAN single point with density of states (2 atoms, 12×12×12 k-mesh, 26×26×26 k-mesh for the density of states): 4 s on 4 vCPUs (AMD EPYC)."]}}